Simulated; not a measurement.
{"property": "core-level binding energies and their shifts (XPS)", "surface": "amorphous SiO₂ with 4.1 OH per nm²", "species": "What this step leaves on the surface.", "step": "Later ligand exchange, on amorphous SiO₂ with 4.1 OH per nm²: first InMe₃ binds at O–H and loses Me as CH₄; and in this step the grafted group loses Me as CH₄ to another O–H", "equation": "O–H* + O–InMe₂* → (O)₂InMe* + CH₄", "notation": "A star marks what is bound to the surface. The atoms before a grafted atom count the surface's hydrogens that its ligands have taken, and it may be bonded to more. Me is methyl.", "molecules": ["InMe₃, trimethylindium (TMIn)", "CH₄, methane"], "structure_from": "r²SCAN+rVV10 in our DFT code relaxed it, after a search with a learned potential. In that functional the step's energy is -0.17 eV, where a negative one is downhill. That doesn't show that the step occurs, and the product may have lower forms.", "series": ["Core levels after a step on several surfaces: first InMe₃ binds at X–H and loses Me as CH₄; and in this step the grafted group loses Me as CH₄ to another X–H, changing the surface", "Core levels after a step on amorphous SiO₂ with 4.1 OH per nm²: first MMe₃ binds at O–H and loses Me as CH₄; and in this step the grafted group loses Me as CH₄ to another O–H, changing the central atom M", "Core levels after a step on amorphous SiO₂ with 4.1 OH per nm²: first InL₃ binds at O–H and loses L as HL; and in this step the grafted group loses L as HL to another O–H, changing the ligand L", "Core levels after a step on amorphous SiO₂ with 4.1 OH per nm²: first a precursor of In binds at O–H and loses Me as CH₄; and in this step the grafted group loses Me as CH₄ to another O–H, changing the rest of the precursor", "Core levels after a step on amorphous SiO₂ with 4.1 OH per nm²: InMe₃ loses one Me after another, the first as it arrives from the gas, changing the number of ligands already lost"], "slab": "The slab was cut from a glass that the learned potential PET-MAD-S 1.6 quenched from the melt, and that r²SCAN+rVV10 relaxed to zero stress. Its lower part is held, and the cut bonds there are capped with H or OH. That potential chose which silanols to condense, and annealed the top, and r²SCAN+rVV10 then chose among several forms. Here its cell has 60 O, 29 Si, 13 H, In and C in all, on 1.45 nm², which makes 0.69 of the added species per nm². This is one patch of 1.5 nm² of one glass, whose sites differ from each other and from other patches'. It has strained small rings, and hollows about 5 Å deep. The clean face is metastable, as a rearranged form of a slab of 101 atoms lies about 1.6 eV lower in r²SCAN+rVV10.", "definition": "A binding energy is the energy that takes one electron out of that atom's core shell, with the other electrons relaxed and the nuclei held, as in the main line of an X-ray photoelectron spectrum (XPS). It counts from the clean face's vacuum level, with the substrate's own lines held where they are on the clean face, as spectra are aligned in practice. A measured spectrum counts from the sample's Fermi level, and so lies several eV lower, so it's the distances between the lines here, the substrate's included, that compare with one. A shift is this line less the other, so that a positive one is a higher binding energy. Its initial-state part is the change in the depth of the shell's Kohn–Sham level without a hole, and its final-state part is the rest, which is negative where the hole is better screened. Satellites, multiplets and vibrations are left out.", "method": "Plane-wave PAW DFT in VASP 6.6.1, in r²SCAN, HSE06 and PBEsol, all on that one structure, with a cutoff of 450 eV, real-space projectors, Gaussian smearing of 0.05 eV, the Γ point, and the Coulomb kernel cut off across the vacuum. The PAW files are O, Si_GW, H, In_d and C. Each energy is the difference of two self-consistent total energies, with and without the hole (ΔSCF). The hole is spherical and has no spin, and the rest of the core is frozen. The runs have no spin. The electron leaves the slab. Our own classical correction turns the thin slab, with a hole in every cell, into a thick solid with one hole. It treats the hole as a charge in a layered dielectric (after Komsa and Pasquarello, Phys. Rev. Lett. 110, 095505, 2013), whose permittivity is the slab's own answer to a field in r²SCAN. With a hole the bands' fillings are held, with few or no empty bands, so VASP's warnings of too few bands and of their order are expected. The energy is minimised until a step gains under 3 meV, or for at most 16 steps (twice, if those still gain over 30), in PBEsol from the ground state's orbitals, and then in each other functional from the last one's. That aims at the state which grows out of the ground state, though where the hole pulls an empty level down, electrons can drift into it. Charges are Bader's, from critic2, and count the hole's own. They're only a rough guide to a shift, since a hole makes its atom's basin swell, and the border between two atoms of one element moves easily. So a species' gain of Bader electrons overstates what the hole draws from the slab, most of all where its atom is bonded to the surface. A bond here is a distance within about 0.4 Å of the sum of two covalent radii.", "scale": "The calculation gives only differences, so each functional is made to match one measured line of each element, which no shift depends on: In 3d5/2 at 443.9 eV from the Fermi level in indium (as given by the X-Ray Data Booklet), with HSE06 made to match r²SCAN on InMe3 gas instead; C 1s at 290.84 eV in CH4 gas (as given by Wang and Chong, 2025); O 1s at 539.9 eV in H2O gas (as given by Ozaki et al., 2016); Si 2p3/2 at 107.1 eV in SiH4 gas (our estimate from the 107.3 eV that Ozaki et al., 2016 give for Si 2p, which we take for the doublet's centre). ", "known_errors": "Our lab check was on OH, water and small molecules on oxides, half of them on TiO₂. r²SCAN missed 14 measured shifts between two lines of one element in one sample by 0.30 eV on average, or 11% of their mean size (HSE06 by 0.31 eV and PBEsol by 0.29 eV), and by 1.1 at most, and had the right sign in 14 of the 14 of 0.2 eV or more. It missed 4 distances between lines of unlike elements by 0.34 eV on average, or 0.16% (HSE06 by 0.26 eV and PBEsol by 0.53 eV), and by 0.5 at most. That met our own marks. It had no case like this one, with such a species on this sort of substrate, so these values' errors may be larger. The scale of In is set in a metallic crystal, and carries over to other materials less well. On such scales r²SCAN's binding energies of gases were off from measurements by -0.1 to +0.1 eV for Sn, -1.2 to -0.3 eV for Ti, -1.1 to -0.3 eV for Cr, +0.3 to +0.4 eV for Fe and +0.2 to +0.9 eV for Co (at most 0.3%), and no other element was tested. A distance between such a line and another element's has that error too, and shifts between like compounds should be surer. On the molecules by which we chose the PAW files, r²SCAN's shifts differed on average from those of all-electron PySCF, whose whole core relaxes, by 0.04 eV for In (2%; 3 molecules; 0.08 eV in the final-state part alone), 0.05 eV for C (1%; 10 molecules; 0.03 eV in the final-state part alone), 0.03 eV for O (2%; 8 molecules; 0.05 eV in the final-state part alone) and 0.18 eV for Si (7%; 6 molecules; 0.11 eV in the final-state part alone). In tests on a few insulators and semiconductors, a line moved by 0.03 eV on average and 0.16 at most with the holes twice as far apart, at the same coverage (21 holes, in PBEsol); by 0.03 eV on average and 0.10 at most with a thicker slab (9 holes, in PBEsol); by 0.01 eV on average and 0.08 at most with a finer k-mesh (15 holes, in PBEsol); by 0.03 eV on average and 0.13 at most with a cutoff of 600 eV and exact projectors (9 holes, in r²SCAN). Between our thin slabs of one compound, the distance of the substrate's own lines from each other varies by up to about 0.4 eV (0.7 in SrTiO₃). No shift of a surface species from a free molecule was checked against measurements, and such a one also has the error of the face's vacuum level. The lines are for this coverage, and include the field of the species in the other cells. In three PBEsol tests outside metals, a quarter of the coverage moved a line by 0.14 to 0.37 eV, or 14 to 27% of the species' change to the vacuum level. A line also depends on its structure: bonds 0.02 Å shorter moved one molecule's Hf 4f by 0.22 eV.", "substrate": {"about": "Its own lines are of a hole on one atom near the clean slab's middle, which is only 5 Å under its outermost atoms, moved by their initial-state shifts to the mean of that element's atoms there.", "binding_energy_eV": {"Si 2p3/2": {"r²SCAN": 108.86, "HSE06": 108.91, "PBEsol": 108.59}, "O 1s": {"r²SCAN": 538.2, "HSE06": 538.17, "PBEsol": 538.16}}, "standard_deviation_of_those_atoms'_levels_in_r²SCAN_eV": {"Si": 0.18, "O": 0.16}, "electronic_permittivity_in_the_slab's_middle_in_r²SCAN": 2.3, "change_of_the_vacuum_level_from_the_clean_face's_in_r²SCAN_eV": -0.47}, "lines": [{"line": "In 3d5/2", "atom": "In1", "which_is": "In in CH3In, bonded to C, and to 2 O of the surface", "atoms_like_it_with_itself": 1, "bond_lengths_ang": {"C": [2.11], "surface O": [2.01, 2.04]}, "height_over_the_clean_face's_outermost_heavy_atom_ang": 0.5, "binding_energy_eV": {"r²SCAN": 451.77, "HSE06": 451.85, "PBEsol": 451.68}, "shifts": [{"from": "free InMe3's In bonded to 3 C", "eV": {"r²SCAN": 1.28, "HSE06": 1.35, "PBEsol": 1.18}, "initial-state_part_in_r²SCAN_eV": 1.7, "final-state_part_in_r²SCAN_eV": -0.42}], "in_r²SCAN": {"bader_charge_without_and_with_the_hole_e": [1.6, 2.02], "species'_gain_of_bader_electrons_with_the_hole": 0.32, "correction_for_the_hole's_images_already_included_eV": 2.42}}, {"line": "C 1s", "atom": "C2", "which_is": "C in CH3In, bonded to 3 H and In", "atoms_like_it_with_itself": 1, "bond_lengths_ang": {"H": [1.09, 1.09, 1.09], "In": [2.11]}, "height_over_the_clean_face's_outermost_heavy_atom_ang": 2.2, "binding_energy_eV": {"r²SCAN": 290.49, "HSE06": 290.57, "PBEsol": 290.59}, "shifts": [{"from": "free InMe3's C bonded to 3 H and In", "eV": {"r²SCAN": 1.14, "HSE06": 1.18, "PBEsol": 1.11}, "initial-state_part_in_r²SCAN_eV": 1.75, "final-state_part_in_r²SCAN_eV": -0.61}], "in_r²SCAN": {"bader_charge_without_and_with_the_hole_e": [-0.34, -1.22], "species'_gain_of_bader_electrons_with_the_hole": 0.23, "correction_for_the_hole's_images_already_included_eV": 2.54}}, {"line": "O 1s", "atom": "O3", "which_is": "surface O bonded to Si, and to In of the species", "atoms_like_it_with_itself": 2, "bond_lengths_ang": {"Si": [1.6], "species In": [2.01]}, "height_over_the_clean_face's_outermost_heavy_atom_ang": -0.4, "binding_energy_eV": {"r²SCAN": 536.69, "HSE06": 536.68, "PBEsol": 536.77}, "shifts": [{"from": "the substrate's own line", "eV": {"r²SCAN": -1.51, "HSE06": -1.49, "PBEsol": -1.39}, "initial-state_part_in_r²SCAN_eV": -1.01, "final-state_part_in_r²SCAN_eV": -0.5}], "in_r²SCAN": {"bader_charge_without_and_with_the_hole_e": [-1.46, -0.83], "range_of_the_like_atoms'_initial-state_shifts_from_this_one_eV": [0.0, 0.15], "correction_for_the_hole's_images_already_included_eV": 2.34}}], "agreement_of_the_functionals": {"shifts_whose_sign_they_agree_on": 3, "shifts_whose_sign_they_disagree_on": 0, "their_mean_span": "0.12 eV, or 9% of the shifts' mean size"}, "clean_face's_top_atoms'_binding_energies_in_r²SCAN_eV": ["O bonded to H and Si, 0.0 Å deep: 537.80", "O bonded to H and Si, 0.4 Å deep: 538.92", "O bonded to 2 Si, 2.8 Å deep: 538.15"], "structure": {"about": "In Å, with z along the outward normal. The atoms with lines are numbered, and the rest of the species and the slab's nearest atoms follow.", "cell_ang": [[12.048, 0.0, 0.0], [-0.184, 12.041, 0.0], [0.0, 0.0, 23.0]], "atoms": ["In1 0.00 0.00 0.00", "C2 0.11 -1.25 1.70", "O3 1.50 1.00 -0.90", "H 0.15 -2.27 1.32", "H 0.99 -1.01 2.28", "H -0.80 -1.11 2.28", "Si 1.42 2.28 -1.85", "O -1.52 0.88 -1.03", "H -2.38 -0.50 -0.82", "O 1.92 1.89 -3.38", "O 1.30 -3.34 -0.84", "O -0.07 2.89 -1.95", "O 2.40 3.49 -1.30", "O -2.31 -1.46 -0.59", "H 2.21 -3.64 -0.75", "Si -1.55 2.19 -1.95"]}, "run_times": ["the ground state of a slab in VASP, in PBEsol and then r²SCAN and then HSE06, with its answer to a field (104 atoms): 1,022 s on 16 vCPUs (AMD EPYC).", "a core hole of a slab in VASP, in PBEsol and then r²SCAN and then HSE06, 3 runs (104 atoms): 441 to 577 s each on 16 vCPUs (AMD EPYC)."]}